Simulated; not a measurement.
{"material": "amorphous SiO₂/largely crystalline HfO₂ with an oxide layer of 50% Ta and 50% Y", "family": "dipole layers between amorphous silica and largely crystalline hafnia", "design": {"dopant": "Y", "codopant": "Ta", "share": 50}, "added_cations_1e14_per_cm2": {"Ta": 3.63, "Y": 3.63}, "method": "Learned potentials made this structure. NEP89 quenched the two films, and PET-MAD relaxed them, and then, with every mass set to 25 u, melted the middle of the stack at 5000 K, held it at 3200 K for 4.5 ps, cooled it to 1400 K in 9 ps and then to 100 K, and relaxed it. r²SCAN at 500 eV (PAW, Γ point, dipole correction) then relaxed it for up to 12 steps, towards 0.12 eV/Å. Atoms tagged 0 stayed where the potentials put them, and those tagged 2 moved as one body. The undoped stacks' and crystalline oxides' values were calculated beforehand in the DFT code, with the same PAW files. A threshold shift is the vacuum step of a blank, which is the same stack with a layer of HfO₂, less this stack's.", "check_against_measurements": "This method missed its check: for six elements, differences between mean shifts were 0.32 V off, where 0.25 was allowed and predicting no change gives 0.44. That supports a large change's direction, and not its size. The other quantities are unchecked. Measured with Y alone, in other stacks: −0.14 V for 0.1 nm of its oxide, and −0.22 V for 0.7 nm (Zheng et al., IEEE Transactions on Electron Devices, 2022).", "limits": "There is no silicon channel, gate metal or fixed charge, and the layer was put at the interface by hand. The potentials have no explicit long-range electrostatics. PET-MAD's energies favour large dipoles more than r²SCAN's do, so it probably exaggerates differences between layers. The slab's free faces can set its gap. The melt's height is fixed by an assumed volume for each oxide, which the added thickness mostly repeats.", "note": "This is one small glass. Its step scatters from glass to glass by 0.6 to 1.2 V, depending on the layer, so only the mean of many is a prediction. A state's shares are as the DFT code divides it among the atoms, and another division would give other shares.", "zero_of_the_shifts": "The blank only adds HfO₂ to HfO₂, which should shift nothing, yet its vacuum step lies 0.26 ± 0.05 V from that of the stack with no layer, for an unknown cause. So the zero of these shifts is unsure by about that much, and those from the blank were mostly more negative than the measured ones. This layer's mean shift is negative from the blank and positive from the stack with no layer, so the calculation doesn't show which way it moves a threshold.", "threshold_shift_of_all_cells_V": {"mean": -0.255, "standard_error": 0.076, "cells": 125, "mean_from_the_stack_with_no_layer": 0.014}, "left_out_of_the_mean_because": "the gap was under 0.2 eV", "r2SCAN": {"vacuum_step_hafnia_less_silica_eV": -2.327, "slab_gap_eV": 0.074, "highest_filled_state_shares": {"O": 0.95, "Si": 0.05, "Hf": 0.0, "Ta": 0.0, "Y": 0.0}, "lowest_empty_state_shares": {"O": 0.38, "Si": 0.02, "Hf": 0.05, "Ta": 0.52, "Y": 0.03}, "threshold_shift_V": 1.032, "largest_force_left_eV_per_angstrom": 0.086, "dopants": {"Ta": {"effective_coordination_number": 4.75, "oxygen_bond_angstrom": 1.934, "share_of_its_oxygens_on_Si": 0.16, "share_of_its_oxygens_on_Hf": 0.58}, "Y": {"effective_coordination_number": 5.15, "oxygen_bond_angstrom": 2.252, "share_of_its_oxygens_on_Si": 0.41, "share_of_its_oxygens_on_Hf": 0.5}}, "Si_O_Si_bridges": 42, "oxygens_on_one_Si": 11, "O_O_bonds": 0}, "structure_from_the_learned_potentials": {"cell_angstrom": [10.5, 10.5, 29.0], "elements": "O O Si O O O O Si O O O Si O O O Si O Si Si O O O O O O O Si O Si Si O O O Si O O Si O Si O Si O O O O Si O O Si O Si O O O O Si O O Si O O Si Si O O Si Si O Si Si O O O O Hf O O O O O O O O O Hf Hf O Hf Hf O O Hf O Hf O O O Hf O Hf Hf O O O O O O Hf Hf O O O Hf Hf O O Hf O Hf O O Hf O O O Hf O O O O Hf Hf O Hf O O O Hf O O O O Hf Hf O O O O O Ta Y Y Ta O O Ta Ta O O O O O O Y O O O Y", "tags": "100010011000011001001011001001101010111110011001111100111000010011110011221211122212221211122112112121212221221112121211222212211112221121112121111111111111111111111111", "positions_angstrom": [[6.247, 8.962, 9.724], [10.329, 9.98, 5.234], [3.38, 1.358, 5.937], [6.757, 5.049, 8.131], [0.899, 9.262, 9.598], [6.169, 8.656, 5.434], [4.841, 9.188, 7.616], [2.809, 9.41, 13.095], [2.831, 8.57, 16.547], [3.032, 5.545, 5.009], [8.821, 7.913, 5.31], [7.364, 7.682, 5.977], [7.902, 3.769, 6.162], [8.248, 7.391, 10.01], [3.187, 2.197, 10.379], [0.332, 0.782, 6.052], [10.494, 8.426, 7.342], [3.958, 2.214, 8.932], [10.331, 9.633, 8.431], [9.469, 2.91, 8.158], [9.693, 5.604, 10.907], [4.723, 3.605, 8.758], [5.226, 5.734, 10.312], [4.679, 0.544, 9.684], [10.488, 4.592, 6.454], [1.016, 7.548, 5.043], [0.72, 5.379, 10.437], [3.54, 8.05, 5.671], [9.413, 3.357, 6.597], [5.582, 4.394, 14.535], [0.071, 2.12, 12.784], [0.295, 0.471, 7.656], [1.234, 4.347, 11.615], [10.304, 8.426, 5.712], [1.619, 6.748, 10.373], [1.853, 0.997, 5.616], [1.94, 8.325, 10.394], [7.445, 6.537, 12.326], [4.156, 1.158, 11.229], [7.808, 2.359, 12.697], [0.59, 3.686, 12.929], [9.912, 2.078, 5.73], [6.963, 6.157, 5.674], [6.762, 3.615, 10.47], [0.976, 4.729, 8.987], [3.625, 4.202, 5.775], [1.872, 6.428, 7.174], [1.888, 8.746, 11.938], [7.687, 8.488, 9.031], [3.509, 8.649, 9.882], [5.907, 4.587, 9.436], [9.094, 1.602, 14.964], [3.558, 1.579, 7.544], [3.666, 2.724, 5.085], [5.411, 1.873, 11.891], [4.78, 9.386, 9.193], [3.525, 0.159, 12.271], [4.324, 0.111, 5.47], [2.386, 6.914, 5.69], [5.187, 4.408, 6.142], [7.48, 7.823, 7.577], [8.766, 6.855, 11.45], [4.714, 9.126, 6.015], [2.556, 3.998, 6.998], [9.697, 7.872, 12.244], [9.152, 2.473, 13.597], [6.542, 3.041, 11.959], [6.601, 0.822, 15.93], [6.7, 4.818, 6.519], [1.29, 4.928, 7.41], [9.594, 4.095, 13.63], [8.78, 9.7, 8.936], [6.45, 5.694, 23.927], [1.2, 8.448, 22.166], [2.836, 3.314, 18.458], [1.192, 5.721, 21.975], [9.842, 4.583, 20.261], [2.413, 5.554, 16.382], [10.138, 9.813, 16.602], [4.704, 8.45, 22.155], [4.702, 0.475, 21.97], [6.45, 0.444, 23.922], [10.113, 4.277, 16.584], [2.947, 5.696, 23.921], [9.952, 9.568, 22.464], [8.198, 1.731, 23.559], [3.002, 4.547, 20.322], [8.199, 6.98, 23.557], [1.18, 0.814, 19.844], [3.033, 1.821, 19.789], [4.704, 4.334, 18.371], [4.7, 1.733, 23.553], [4.698, 3.199, 22.164], [4.809, 0.582, 19.828], [6.476, 7.11, 19.821], [9.95, 8.133, 23.991], [1.448, 9.94, 18.395], [8.165, 0.704, 19.789], [6.448, 8.136, 23.978], [4.645, 5.835, 19.834], [4.7, 6.985, 23.548], [2.943, 7.06, 20.143], [6.448, 2.885, 23.988], [3.051, 2.164, 16.774], [1.196, 3.196, 22.164], [9.947, 5.691, 23.927], [8.206, 8.445, 22.166], [10.081, 8.618, 18.504], [9.945, 4.315, 22.457], [9.946, 2.883, 23.984], [6.434, 4.605, 20.339], [9.977, 7.153, 20.163], [8.276, 6.06, 19.904], [2.946, 4.316, 22.457], [9.894, 9.846, 20.114], [2.953, 8.135, 23.978], [2.999, 8.465, 18.651], [9.953, 0.443, 23.936], [9.924, 3.36, 18.557], [4.603, 7.19, 18.268], [2.947, 2.884, 23.984], [2.953, 9.568, 22.453], [8.205, 0.469, 21.979], [4.701, 5.72, 21.971], [1.675, 9.815, 14.193], [1.198, 1.732, 23.556], [2.954, 0.444, 23.92], [8.325, 9.351, 14.743], [6.518, 9.821, 20.256], [4.716, 5.784, 14.42], [6.504, 3.294, 18.762], [6.45, 4.317, 22.458], [8.196, 3.192, 22.164], [1.197, 6.982, 23.555], [1.602, 6.846, 14.343], [9.898, 1.863, 20.103], [8.197, 5.72, 21.975], [1.193, 6.002, 19.912], [4.822, 9.666, 18.318], [3.08, 9.817, 20.312], [1.195, 0.473, 21.975], [5.233, 1.784, 18.043], [6.456, 9.568, 22.453], [3.288, 7.127, 15.285], [1.224, 4.52, 18.562], [8.045, 4.732, 18.318], [1.536, 3.996, 14.208], [3.904, 8.266, 13.544], [7.877, 9.928, 17.998], [6.35, 8.374, 18.312], [5.397, 6.516, 12.279], [8.071, 5.994, 16.424], [4.815, 1.562, 16.085], [9.889, 6.638, 15.45], [1.164, 7.396, 18.34], [8.368, 0.096, 16.016], [0.808, 5.258, 15.492], [4.816, 3.012, 14.861], [6.839, 4.528, 15.484], [6.519, 7.684, 16.633], [6.483, 1.887, 20.204], [8.445, 7.401, 18.227], [0.96, 2.041, 18.167], [10.362, 8.378, 14.132], [3.914, 0.21, 15.335], [5.935, 4.251, 12.894], [8.201, 2.144, 18.222], [1.846, 0.199, 16.293]]}, "structure_after_r2SCAN": {"cell_angstrom": [10.5, 10.5, 29.0], "elements": "O O Si O O O O Si O O O Si O O O Si O Si Si O O O O O O O Si O Si Si O O O Si O O Si O Si O Si O O O O Si O O Si O Si O O O O Si O O Si O O Si Si O O Si Si O Si Si O O O O Hf O O O O O O O O O Hf Hf O Hf Hf O O Hf O Hf O O O Hf O Hf Hf O O O O O O Hf Hf O O O Hf Hf O O Hf O Hf O O Hf O O O Hf O O O O Hf Hf O Hf O O O Hf O O O O Hf Hf O O O O O Ta Y Y Ta O O Ta Ta O O O O O O Y O O O Y", "tags": "100010011000011001001011001001101010111110011001111100111000010011110011221211122212221211122112112121212221221112121211222212211112221121112121111111111111111111111111", "positions_angstrom": [[6.27, 8.951, 9.736], [10.329, 9.98, 5.234], [3.38, 1.358, 5.937], [6.757, 5.049, 8.131], [0.938, 9.322, 9.593], [6.169, 8.656, 5.434], [4.841, 9.188, 7.616], [3.17, 9.42, 12.971], [3.385, 8.636, 16.292], [3.032, 5.545, 5.009], [8.821, 7.913, 5.31], [7.364, 7.682, 5.977], [7.902, 3.769, 6.162], [8.112, 7.291, 10.084], [3.327, 2.183, 10.416], [0.332, 0.782, 6.052], [10.494, 8.426, 7.342], [3.996, 2.209, 8.914], [10.331, 9.633, 8.431], [9.469, 2.91, 8.158], [9.902, 5.697, 10.914], [4.723, 3.605, 8.758], [5.38, 5.664, 10.373], [4.869, 0.635, 9.6], [10.488, 4.592, 6.454], [1.016, 7.548, 5.043], [0.9, 5.47, 10.373], [3.54, 8.05, 5.671], [9.413, 3.357, 6.597], [6.077, 4.428, 14.362], [0.477, 2.122, 12.521], [0.295, 0.471, 7.656], [1.555, 4.485, 11.502], [10.304, 8.426, 5.712], [1.778, 6.836, 10.269], [1.853, 0.997, 5.616], [2.018, 8.415, 10.346], [7.878, 6.652, 12.554], [4.422, 1.225, 11.179], [8.183, 2.28, 12.446], [0.957, 3.683, 12.734], [9.912, 2.078, 5.73], [6.963, 6.157, 5.674], [6.935, 3.541, 10.301], [1.04, 4.739, 8.979], [3.625, 4.202, 5.775], [1.872, 6.428, 7.174], [2.086, 8.777, 11.928], [7.698, 8.427, 9.047], [3.56, 8.802, 9.856], [5.966, 4.527, 9.412], [9.561, 1.628, 14.706], [3.558, 1.579, 7.544], [3.666, 2.724, 5.085], [5.669, 1.927, 11.862], [4.852, 9.457, 9.167], [3.863, 0.142, 12.159], [4.324, 0.111, 5.47], [2.386, 6.914, 5.69], [5.187, 4.408, 6.142], [7.48, 7.823, 7.577], [8.987, 6.95, 11.42], [4.714, 9.126, 6.015], [2.556, 3.998, 6.998], [9.971, 8.102, 11.897], [9.54, 2.446, 13.31], [6.885, 3.02, 11.809], [7.097, 0.861, 15.622], [6.7, 4.818, 6.519], [1.29, 4.928, 7.41], [9.952, 4.062, 13.403], [8.81, 9.61, 9.012], [7.051, 5.746, 23.59], [1.801, 8.5, 21.829], [3.454, 3.353, 18.143], [1.792, 5.772, 21.638], [10.431, 4.64, 19.921], [2.946, 5.574, 16.128], [10.62, 9.906, 16.439], [5.305, 8.502, 21.817], [5.303, 0.527, 21.632], [7.051, 0.496, 23.585], [10.62, 4.392, 16.327], [3.548, 5.748, 23.584], [10.554, 9.62, 22.127], [8.799, 1.783, 23.222], [3.603, 4.593, 19.997], [8.8, 7.032, 23.219], [1.717, 0.873, 19.526], [3.58, 1.856, 19.467], [5.275, 4.4, 18.042], [5.301, 1.785, 23.216], [5.3, 3.251, 21.827], [5.384, 0.638, 19.498], [7.056, 7.166, 19.487], [10.551, 8.185, 23.654], [2.016, 9.944, 18.142], [8.725, 0.762, 19.468], [7.049, 8.187, 23.641], [5.239, 5.886, 19.5], [5.3, 7.037, 23.211], [3.528, 7.092, 19.828], [7.048, 2.937, 23.651], [3.569, 2.204, 16.48], [1.797, 3.248, 21.826], [10.548, 5.743, 23.59], [8.807, 8.497, 21.829], [10.687, 8.635, 18.211], [10.546, 4.367, 22.119], [10.547, 2.935, 23.647], [7.026, 4.651, 19.991], [10.571, 7.197, 19.85], [8.86, 6.109, 19.567], [3.547, 4.368, 22.119], [10.459, 9.903, 19.791], [3.554, 8.187, 23.64], [3.59, 8.509, 18.36], [10.554, 0.494, 23.598], [10.493, 3.399, 18.222], [5.172, 7.224, 17.926], [3.548, 2.936, 23.646], [3.554, 9.619, 22.116], [8.806, 0.521, 21.641], [5.302, 5.772, 21.634], [2.08, 9.863, 14.087], [1.799, 1.783, 23.218], [3.555, 0.495, 23.583], [8.872, 9.38, 14.495], [7.089, 9.882, 19.953], [5.241, 5.839, 14.253], [7.081, 3.354, 18.382], [7.051, 4.368, 22.121], [8.797, 3.244, 21.827], [1.798, 7.034, 23.218], [2.13, 6.885, 14.121], [10.457, 1.932, 19.804], [8.798, 5.771, 21.638], [1.784, 6.022, 19.576], [5.396, 9.715, 18.001], [3.701, 9.857, 19.995], [1.796, 0.525, 21.638], [5.748, 1.85, 17.724], [7.057, 9.62, 22.116], [3.814, 7.156, 15.094], [1.817, 4.5, 18.263], [8.616, 4.784, 17.999], [1.936, 3.977, 13.996], [4.305, 8.292, 13.334], [8.323, 9.993, 17.703], [6.924, 8.427, 17.977], [5.837, 6.66, 12.156], [8.595, 6.038, 16.08], [5.317, 1.586, 15.761], [10.385, 6.674, 15.083], [1.747, 7.401, 18.013], [8.869, 0.136, 15.756], [1.338, 5.331, 15.217], [5.241, 3.066, 14.58], [7.24, 4.482, 15.446], [7.086, 7.765, 16.292], [7.063, 1.955, 19.844], [9.027, 7.45, 17.893], [1.47, 2.018, 17.811], [10.825, 8.419, 13.762], [4.389, 0.246, 15.036], [6.508, 4.296, 12.764], [8.783, 2.172, 17.872], [2.326, 0.294, 16.079]]}, "run_times": ["melt and quench of 2 cells with the learned potential PET-MAD, 64 runs (168 atoms): 2,266 to 6,217 s each on 4 vCPUs (AMD EPYC, Intel Xeon).", "r²SCAN relaxation, 128 runs (168 atoms): 132 to 744 s each on 16 vCPUs (AMD EPYC, Intel Xeon).", "HSE06 single point, 4 runs (168 atoms): 416 to 631 s each on 16 vCPUs (AMD EPYC)."]}